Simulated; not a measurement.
{"formula": "Mn3Sn", "space_group": "Cmcm", "property": "the thermal expansion, the Grüneisen parameter, and the volume and bulk modulus when warm", "method": {"name": "quasi-harmonic phonons, starting from the crystal as relaxed in r²SCAN", "program": "The DFT code; the learned potential PET-OMat; the learned potential PET-MAD", "settings": {"functional": "r2SCAN", "axes": false}, "run_in": "r²SCAN", "by_quantity": ["bulk modulus: r²SCAN, Reuss's bound at 300 K", "Grüneisen parameter: r²SCAN, quasi-harmonic to first order, at 300 K", "heat capacity: r²SCAN, quasi-harmonic to first order, at constant pressure, with the electrons' part, if any, at 300 K", "linear thermal expansion: r²SCAN, quasi-harmonic to first order, at 300 K; a mean over directions", "mean linear thermal expansion: r²SCAN, quasi-harmonic to first order; a mean over directions"], "in_general": "Phonons at a few wavevectors are calculated with the crystal pulled and pushed, after relaxing it in the chosen functional. Grüneisen's relation gives the expansion, at the volume of 0 K. Further anharmonicity and magnetic disorder are left out. For 50 simple crystals at 300 K, PBEsol and r²SCAN were typically 5–10% off measurement, and one time in ten a quarter off (Adachi, 2009; Corruccini and Gniewek, 1961; others). The DFT code gives the forces and stresses. Our own scripts take the compliance and the phonons by finite differences, and sum over the modes. Learned potentials, on structures that they relaxed, usually guide the choice of wavevectors and swelling.", "caveats": ["Here the full approximation takes each frequency as a straight line in the strain. In our test on seven cubic crystals, a fifth to a third of its rise over the first-order value came from that simplification.", "This first-order formula was chosen here over the full quasi-harmonic one because it matched measured expansions better, and this crystal may have been among those compared.", "Real crystals have a little extra Mn on the Sn sites. This is the ideal Mn₃Sn."]}, "caution": "Some of these results are doubtful; see the notes after them.", "values": {"mean_linear_thermal_expansion_at_300_K_by_r²SCAN_in_10⁻⁶/K": 17.0, "mean_linear_thermal_expansion_from_300_to_1000_K_by_r²SCAN_in_10⁻⁶/K": 16.9, "mean_Grüneisen_parameter_at_300_K_by_r²SCAN": 1.44, "thermal_pressure_coefficient_at_300_K_by_r²SCAN_in_MPa/K": 3.51, "Reuss_bulk_modulus_at_300_K_by_r²SCAN_in_GPa": "66.5 (and 70.0 at 0 K without vibrations)", "heat_capacity_at_constant_pressure_at_300_K_by_r²SCAN_in_J/(K·mol_of_atoms)": 25.0, "volume_at_300_K_with_vibrations_by_r²SCAN_in_Å³_per_atom": "16.89 (and 16.61 without them)", "mean_linear_thermal_expansion_at_300_K_in_the_full_quasi-harmonic_approximation_by_r²SCAN_in_10⁻⁶/K": 18.3, "share_of_the_positive_part_of_the_expansion_at_300_K_that_modes_with_a_negative_Grüneisen_parameter_cancel_by_r²SCAN_in_%": 0}, "structure": {"cell": {"a": 5.746, "b": 9.912, "c": 4.666}, "sites": [["Mn", "4c", 0, 0.1494, 0.25], ["Mn", "8g", 0.2482, 0.9129, 0.25], ["Sn", "4c", 0, 0.6687, 0.25]], "relaxed_in": "r²SCAN", "starting_structure": "a measured one from the Crystallography Open Database"}, "notes_on_the_results": {"notes": ["Thermal expansion, quasi-harmonic to first order, in the DFT code with r²SCAN. The phonons are frozen waves at 8 special wavevectors, in supercells of up to 48 atoms, with the crystal pulled and pushed by up to 0.8%. As a check, a set that samples the zone more coarsely (4 special wavevectors, in supercells of up to 32 atoms) gives a mean coefficient of 17.0 × 10⁻⁶/K and a mean Grüneisen parameter of 1.43. Both sets were chosen from the lattice alone, since none of the learned potentials could guide the choice.", "At 300 K the mean linear coefficient is 17.0 × 10⁻⁶/K. The mean coefficient is 12.5 at 100 K, 16.3 at 200 K, 17.2 at 400 K, 17.2 at 500 K, 16.9 at 700 K and 16.4 at 1000 K, and averages 16.9 from 300 to 1000 K. By 1300 K its mean length has changed by over 1.7%, beyond which this first-order theory isn't trusted. At face value, and if the crystal stays solid, it gives 15.9 at 1300 K. The modes and the stiffness are kept as at 0 K, so a real crystal's coefficient usually rises further when hot.", "At 300 K the coefficient is the mean Grüneisen parameter, 1.44, times the heat capacity, 2.44 J/(K cm³), over three times the bulk modulus, 68.8 GPa by Reuss's bound, all at the volume that zero-point motion gives at 0 K. The first two multiply to the thermal pressure coefficient, by which the pressure rises at fixed volume: 3.51 MPa/K. The full quasi-harmonic approximation, which lets the crystal soften as it swells, gives 18.3 × 10⁻⁶/K, which is no surer. Here the full approximation takes each frequency as a straight line in the strain. In our test on seven cubic crystals, a fifth to a third of its rise over the first-order value came from that simplification.", "The lowest third of the modes, at 95 cm⁻¹ on average and with 54% of their kinetic energy on Mn, have a Grüneisen parameter of 1.27, and add 5.0 × 10⁻⁶/K to the mean coefficient. For the middle third (145 cm⁻¹, 87% on Mn) those are 1.63 and 6.3, and for the highest (191 cm⁻¹, 84% on Mn) 1.67 and 6.3. In the coarser set of wavevectors the parameters differ from these by up to 0.02, and the frequencies by up to 1%. The electrons add −0.6 × 10⁻⁶/K to the mean coefficient. No mode at these wavevectors has a negative Grüneisen parameter.", "Zero-point motion changes the static crystal's volume by +0.59%, and warming to 300 K by a further +1.12%, which makes 16.89 Å³ per atom. That takes the bulk modulus from the static crystal's 70.0 GPa to 66.5. The heat capacity at 300 K is 24.5 J/(K·mol of atoms) at constant volume, and 25.0 at constant pressure. Of each, 0.6 is the electrons'.", "The calculated modes' frequencies follow, in cm⁻¹ at the volume of 0 K, with each one's Grüneisen parameter under an even pressure in brackets. At q = (1/3, 0, 0), which stands for 7.4% of the zone: 46 (0.50), 46 (1.64), 78 (1.12), 99 (0.96), 101 (1.05), 103 (1.32), 112 (1.57), 117 (1.53), 122 (1.63), 125 (0.93), 140 (1.81), 147 (1.58), 147 (1.49), 165 (1.47), 173 (1.73), 173 (1.68), 177 (1.79), 177 (1.37), 181 (1.91), 187 (1.66), 188 (1.51), 197 (1.87), 201 (1.75), 209 (1.71). At q = (1/3, 2/3, 0), which stands for 14.8% of the zone: 64 (0.65), 72 (1.40), 87 (0.90), 89 (1.59), 102 (1.35), 103 (1.68), 112 (1.38), 125 (1.53), 132 (1.22), 135 (1.58), 136 (1.65), 146 (1.81), 149 (1.62), 157 (1.73), 163 (1.58), 167 (1.72), 173 (1.57), 179 (1.70), 184 (1.82), 184 (1.54), 186 (1.66), 191 (1.65), 197 (1.66), 203 (1.70). At q = (0, 1/3, 0), which stands for 7.4% of the zone: 25 (0.80), 27 (1.34), 46 (1.89), 97 (1.07), 97 (0.87), 104 (1.12), 111 (0.77), 119 (1.59), 120 (1.55), 132 (1.70), 133 (2.29), 144 (1.53), 150 (1.42), 163 (1.55), 166 (1.80), 168 (1.79), 180 (1.77), 184 (1.51), 184 (1.92), 191 (1.65), 200 (1.75), 202 (1.97), 209 (1.74), 211 (1.72). At the zone-boundary point q = (1, 0, 0) ≡ (0, 1, 0), which stands for 3.7% of the zone: 60 (1.16), 71 (0.96), 71 (0.74), 90 (1.09), 110 (1.47), 114 (2.06), 120 (1.49), 129 (1.45), 130 (1.49), 133 (2.27), 138 (1.74), 139 (1.46), 142 (1.87), 148 (1.66), 160 (1.95), 163 (1.60), 173 (1.81), 175 (1.76), 187 (1.83), 190 (1.93), 197 (1.51), 198 (1.60), 198 (1.51), 201 (1.66). At q = (1/3, 0, 1/3), which stands for 14.8% of the zone: 66 (1.22), 73 (1.32), 92 (1.16), 97 (0.97), 101 (1.22), 105 (1.17), 117 (1.46), 119 (1.30), 128 (1.22), 131 (1.39), 133 (1.67), 139 (1.65), 142 (1.36), 154 (1.76), 155 (1.75), 161 (1.80), 172 (1.61), 177 (1.58), 185 (1.55), 192 (1.54), 197 (1.77), 199 (1.67), 209 (1.72), 209 (1.71). At q = (1/3, 2/3, 1/3), which stands for 29.6% of the zone: 83 (1.20), 85 (1.37), 92 (1.23), 95 (1.33), 99 (1.34), 106 (1.46), 117 (1.47), 123 (1.56), 130 (1.24), 131 (1.58), 136 (1.74), 143 (1.29), 149 (1.62), 152 (1.83), 154 (1.78), 161 (1.72), 171 (1.69), 172 (1.69), 182 (1.45), 190 (1.55), 192 (1.62), 196 (1.66), 197 (1.68), 205 (1.71). At q = (0, 1/3, 1/3), which stands for 14.8% of the zone: 60 (0.57), 61 (1.43), 91 (0.65), 93 (1.21), 102 (0.95), 104 (1.21), 112 (1.05), 119 (1.49), 124 (1.47), 128 (1.55), 138 (1.48), 140 (1.72), 145 (1.97), 146 (1.53), 157 (1.96), 157 (1.59), 165 (1.89), 181 (1.73), 190 (1.68), 203 (1.65), 204 (1.83), 209 (1.70), 213 (1.83), 216 (1.69). At q = (0, 1, 1/3), which stands for 7.4% of the zone: 76 (1.18), 88 (0.92), 91 (1.66), 95 (1.60), 103 (0.78), 110 (1.84), 115 (1.29), 117 (1.60), 126 (1.84), 134 (1.83), 136 (1.48), 139 (2.23), 145 (1.82), 149 (1.47), 156 (1.81), 157 (1.93), 160 (1.69), 166 (1.91), 190 (1.58), 191 (1.60), 197 (1.82), 203 (1.55), 204 (1.55), 204 (1.81). Here q is in the reciprocal axes of the conventional cell. After ≡ comes the shortest equivalent wavevector.", "In DFT the crystal is stable at the wavevectors that were calculated, at the volume that it has at rest. The electrons are smeared by 0.25 eV, which can hide an instability that comes from states near the Fermi level. But in the learned potential PET-OMat, which relaxes the structure in place of DFT, the crystal doesn't keep its structure. None of the distortions that DFT tried, frozen in with nothing relaxed, lowers its energy noticeably. If it has a very soft mode after all, DFT's wavevectors miss what that adds. Left out are defects, melting and other changes of phase, and any anharmonicity beyond the modes' shift with strain. The spins keep their order at 0 K, so what its loss does to the volume, which makes Invar and other magnets shrink, is left out too. In our test the first-order coefficient in plain r²SCAN was 15% too low for Ti, and 11% for Cu."], "on_the_method": {"caveats": ["None of the distortions that DFT tried, frozen in with nothing relaxed, lowers its energy noticeably. If it has a very soft mode after all, DFT's wavevectors miss what that adds. Left out are defects, melting and other changes of phase, and any anharmonicity beyond the modes' shift with strain. The spins keep their order at 0 K, so what its loss does to the volume, which makes Invar and other magnets shrink, is left out too. In our test the first-order coefficient in plain r²SCAN was 15% too low for Ti, and 11% for Cu."]}}, "run_times": {"this_calculation": ["The learned potential PET-OMat, relaxation (8 atoms): 14 s on 4 vCPUs (Intel Xeon).", "The learned potential PET-OMat, search for soft phonons and shears in small supercells, with nothing relaxed (16-atom unit cell, 13 irreducible q-points): 26 s on 4 vCPUs (Intel Xeon).", "The learned potential PET-MAD, search for soft phonons and shears in small supercells, with nothing relaxed (16-atom unit cell, 13 irreducible q-points): 43 s on 4 vCPUs (Intel Xeon).", "r²SCAN single point, 148 runs (spin-polarised): from 49 s (16 atoms, 336 k-points) to 30 min (48 atoms, 45 k-points, 525 eV cutoff) on 16 vCPUs, summing to 20 h.", "Together these used 313 vCPU-hours."]}}